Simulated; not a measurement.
{"formula": "PtBr2", "space_group": "P2_1/c", "property": "one free layer's structure and bands, and the energy to peel it off the crystal", "method": {"name": "r²SCAN+rVV10, with HSE06 for the gap that is marked so", "program": "dft", "known_error": "In our tests its exfoliation energies lay within the wide scatter of measurements for three crystals and 35% under the one measurement for a fourth, the gaps of 11 monolayers were on average a fifth narrower than tunnelling spectra give on a substrate (which itself narrows them), and the ionisation energies of three dichalcogenides were within 0.15 eV of the usual values on a substrate, so that with the narrow gaps their affinities came out 0.4 to 0.6 eV too large, while wide-gap BN's ionisation energy was 1.5 eV too small. Those tests were all without HSE06."}, "notes": ["Here k is in the reciprocal vectors of the layer's cell.", "The layer's other figures leave out spin–orbit coupling.", "The layer was relaxed with about 14 Å of vacuum between its images, keeping its symmetry, and wasn't tested for distortions or unstable vibrations. Its cell is converged to about 0.3% by its stress, with any steps made between relaxations in fixed cells.", "The space group and the ground state are the bulk crystal's, as are the sizes of the errors in the later notes, though their warnings about the method hold for the layer too.", "The remaining notes are on the crystal's structure and ground state.", "In our tests on compounds of Rh, Ir, Pd, Pt or Au with oxygen or a halogen, the gap in r²SCAN+rVV10 was typically 30 to 50% narrower than HSE06's, which may itself be too wide.", "With spin–orbit coupling a gap in r²SCAN+rVV10 is usually too narrow, so it needn't be nearer the real one than the gap without."], "caution": "Some of these results are doubtful; see the notes after them.", "values": {"exfoliation_energy_meV_per_Å2": 22.2, "exfoliation_energy_meV_per_atom": 101, "layer_band_gap_eV": 1.91, "layer_gap_is_direct": null, "layer_least_direct_gap_eV": 1.96, "layer_least_direct_gap_at": "a point near k = (0.45, 0.38)", "layer_band_gap_hse06_eV": 2.95, "layer_band_gap_with_spin_orbit_eV": 1.74, "layer_ionisation_energy_eV": 6.19, "layer_electron_affinity_eV": 4.28, "layer_magnetic_order": "none", "layer_thickness_between_outermost_nuclei_Å": 5.58, "layer_strain_when_freed_percent": {"least": -1.6, "greatest": 1.4}, "layer_spacing_in_the_crystal_Å": 5.89, "shortest_contact_between_layers_Å": 3.5}, "structure": {"free_layer": {"layer_group_in_its_standard_setting": "p2_1/b11", "cell": {"a": 6.596, "b": 8.27, "gamma": 90.0}, "columns": ["element", "x", "y", "height_Å"], "atoms": [["Pt", 0.0421, 0.3696, -1.415], ["Pt", 0.5421, 0.1305, -1.415], ["Pt", 0.4579, 0.8696, 1.415], ["Pt", 0.9579, 0.6304, 1.415], ["Br", 0.3384, 0.3132, -2.788], ["Br", 0.8384, 0.1868, -2.788], ["Br", 0.2371, 0.5624, -0.079], ["Br", 0.7371, 0.9376, -0.079], ["Br", 0.2629, 0.0624, 0.079], ["Br", 0.7629, 0.4376, 0.079], ["Br", 0.1616, 0.8132, 2.788], ["Br", 0.6616, 0.6868, 2.788]], "relaxed_in": "r²SCAN+rVV10"}, "bulk_crystal": {"cell": {"a": 5.974, "b": 8.403, "c": 6.507, "beta": 99.86}, "sites": [["Pt", "4e", 0.2414, 0.1271, 0.4874], ["Br", "4e", 0.0108, 0.5686, 0.7642], ["Br", "4e", 0.4681, 0.1803, 0.2169]], "relaxed_in": "r²SCAN+rVV10", "starting_structure": "a calculated one from the Alexandria database"}}, "ground_state": {"method": "r²SCAN+rVV10", "program": "dft", "energy_above_hull_meV_per_atom": 34, "magnetic_order": "none"}, "notes_on_the_results": {"notes": ["The layer's gap comes out indirect, with its valence top at S and its conduction bottom at a point near k = (0.43, 0.06), but by under 0.1 eV, too little for the method to settle.", "In HSE06, by the DFT code, at the same positions and without spin–orbit coupling, the layer's gap is 2.95 eV, direct or nearly so. The crystal's gap in HSE06 is 2.58 eV.", "In the DFT code's r²SCAN+rVV10, the layer's gap is 1.74 eV with spin–orbit coupling and 1.91 eV without.", "The shortest contact between the crystal's layers is Pt–Br, which may be partly a chemical bond, unlike those in the van der Waals crystals of our tests."]}, "run_times": {"this_property": ["r²SCAN+rVV10 single point, 8 runs (12 atoms): from 10 s (9 k-points, cell with vacuum) to 20 s (12 k-points, cell with vacuum) on 4 vCPUs, summing to 2.0 min.", "r²SCAN+rVV10 single point (12 atoms, 60 k-points): 9 s on 16 vCPUs (Intel Xeon).", "r²SCAN+rVV10 relaxation in a fixed cell, 6 runs (12 atoms, 12 k-points, cell with vacuum): from 7 s (5 steps) to 32 s (4 steps) on 16 vCPUs (Intel Xeon), summing to 84 s.", "r²SCAN+rVV10 single point with band energies, 10 runs (12 atoms, 12 k-points, cell with vacuum): from 6 s (bands at 25 k-points) to 28 s (bands at 52 k-points) on 16 vCPUs, summing to 2.8 min.", "HSE06 single point with band energies (12 atoms, 9 k-points, bands at 7 k-points, cell with vacuum): 18 s on 32 vCPUs (AMD EPYC).", "HSE06 single point with band energies (12 atoms, 45 k-points, bands at 6 k-points): 13 s on 16 vCPUs (AMD EPYC).", "r²SCAN+rVV10+SOC single point with band energies, 2 runs (12 atoms, 9 k-points, cell with vacuum): 11 s (bands at 15 k-points) and 23 s (with a search for the band edges over many further k-points) on 16 vCPUs.", "Together these used 1.7 vCPU-hours."]}}